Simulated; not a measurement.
{"formula": "MnCo3Ga4", "space_group": "P4/mmm", "property": "relaxed structure and formation energy", "method": {"name": "r²SCAN", "program": "dft", "known_error": "On magnetic metals in our tests, it missed measured formation enthalpies by 0.08 eV per atom and volumes by 2% on average. Its competing phases and elements may have used one too. Put on one zero, their energies agreed within 0.13 meV per atom in nine of ten, but about one magnetic run in fifty ended in another state."}, "notes": ["A learned potential took the relaxation's first steps, and DFT finished it. No distortion of lower symmetry was looked for, except any that an order of spins or orbitals brings, so the crystal may be unstable against one.", "The hull is built from a list of measured and predicted phases of these elements, in the same method. Most of those were relaxed by a learned potential and then loosely by DFT, which in a few left the potential's cell as it was.", "In our tests the cohesive energies of 22 transition metals missed by 0.4 eV per atom on average, and a compound carries its elements' errors in proportion.", "The states at the Fermi level are averaged over about 0.1 eV.", "A label such as Co1 counts that element's sites, in the structure's order.", "The formation energy is relative to antiferromagnetic δ-Mn (lower in r²SCAN than its usual form), ferromagnetic fcc Co (lower in r²SCAN than its usual form) and α-Ga.", "Our list of phases has no other structure of this formula, so none was compared.", "r²SCAN puts the magnetic metals Cr, Fe and Co too low in energy beside many of their compounds, so one that has been made can seem unstable, most of all where that element is among its competing phases. In our tests, the formation energies of CoSb, Co₂P, Zr₂Co, HfCo₂, FeGe, FeSi and Cr₃Si lay about 0.1 to 0.2 eV per atom above measured ones, but those of Pt's alloys with Cr or Fe (CrPt₃, FePt, FePt₃ and Fe₃Pt) lay about as far below.", "r²SCAN can give a metal moments that are too large, or that the real one lacks, and can choose the wrong order."], "values": {"formation_energy_eV_per_atom": -0.18, "energy_above_hull_meV_per_atom": 39, "cohesive_energy_eV_per_atom": 3.78, "band_gap_eV": 0.0, "states_at_fermi_level_per_eV_per_atom": 0.36, "unenhanced_sommerfeld_coefficient_mJ_per_K2_per_mol_of_atoms": 0.85, "density_g_per_cm3": 8.7, "volume_Å3_per_atom": 12.19, "magnetic_order": "ferrimagnetic", "kind_of_order_is_decided_in_this_method": true, "net_moment_μB_per_formula_unit": 2.17, "dimensions_of_bonding": 3, "is_polar": false, "nearest_neighbours_Å": {"Co–Ga": 2.46, "Mn–Ga": 2.63}, "neighbours": {"Mn": "8 Ga at 2.63 Å and 4 Mn at 2.89 Å", "Co1": "8 Ga at 2.48 Å and 6 Co (2 at 2.82 and 4 at 2.89 Å)", "Co2": "8 Ga (4 at 2.46 and 4 at 2.48 Å) and 5 Co (1 at 2.82 and 4 at 2.89 Å)", "Ga1": "4 Co at 2.46 Å, 4 Mn at 2.63 Å and 5 Ga (1 at 2.79 and 4 at 2.89 Å)", "Ga2": "8 Co at 2.48 Å and 6 Ga (1 at 2.79, 1 at 2.81 and 4 at 2.89 Å)"}, "shortest_distances_of_other_pairs_Å": {"Mn–Co": 3.03}, "lowest_mixture_of_other_formulas": [{"formula": "CoGa2", "space_group": "P4/mmm", "share_of_atoms": 0.536, "formation_energy_eV_per_atom": -0.204, "structure_is_by_analogy": true}, {"formula": "MnCo3Ga2", "space_group": "P-3m1", "share_of_atoms": 0.321, "formation_energy_eV_per_atom": -0.219, "structure_is_by_analogy": true}, {"formula": "Mn2CoGa", "space_group": "Cmcm", "share_of_atoms": 0.143, "formation_energy_eV_per_atom": -0.277, "structure_is_from": "our own calculations"}], "energy_above_that_mixture_meV_per_atom": 39}, "structure": {"cell": {"a": 2.887, "c": 11.696}, "sites": [["Mn", "1a", 0, 0, 0], ["Co", "1b", 0, 0, 0.5], ["Co", "2g", 0, 0, 0.2593], ["Ga", "2h", 0.5, 0.5, 0.1417], ["Ga", "2h", 0.5, 0.5, 0.3801]], "relaxed_in": "r²SCAN", "before_relaxation": {"source": "a calculated one from the Alexandria database", "space_group": "P4/mmm", "cell": {"a": 2.824, "c": 12.364}, "sites": [["Mn", "1a", 0, 0, 0], ["Co", "1b", 0, 0, 0.5], ["Co", "2g", 0, 0, 0.2604], ["Ga", "2h", 0.5, 0.5, 0.1377], ["Ga", "2h", 0.5, 0.5, 0.3794]]}}, "run_times": {"relaxation_and_ground_state": ["The learned potential PET-OMat, first guess at the structure, which DFT may not use (8 atoms): 9 s on 4 vCPUs (Intel Xeon).", "r²SCAN single point, 13 runs (spin-polarised): from 11 s (8 atoms, 98 k-points) to 2.6 min (32 atoms, 128 k-points, light settings) on 4 vCPUs, summing to 12 min.", "r²SCAN single point, 3 runs (spin-polarised): from 16 s (16 atoms, 256 k-points, light settings) to 49 s (32 atoms, 256 k-points) on 16 vCPUs (AMD EPYC), summing to 93 s.", "r²SCAN relaxation, 4 runs (spin-polarised): from 68 s (16 atoms, 200 k-points, 7 steps) to 36 min (16 atoms, 484 k-points, 11 steps) on 16 vCPUs (AMD EPYC), summing to 63 min.", "r²SCAN relaxation (32 atoms, 120 k-points, spin-polarised, 6 steps): 61 s on one H100 GPU.", "r²SCAN relaxation (32 atoms, 120 k-points, spin-polarised, 13 steps): 66 min on 32 vCPUs (AMD EPYC).", "r²SCAN single point, 3 runs (16 atoms, spin-polarised): from 37 s (256 k-points, light settings) to 5.9 min (450 k-points) on 16 vCPUs (AMD EPYC), summing to 7.8 min.", "r²SCAN single point, 2 runs (spin-polarised): 94 s (16 atoms, 242 k-points, light settings) and 2.6 min (32 atoms, 216 k-points) on one H100 GPU.", "r²SCAN single point, with its SCF unconverged, 2 runs (16 atoms, spin-polarised, light settings): 4.7 min (242 k-points) and 7.2 min (256 k-points) on 4 vCPUs (Intel Xeon Platinum 8488C).", "r²SCAN relaxation, 2 runs (8 atoms, spin-polarised): 84 s (900 k-points, 9 steps) and 2.2 min (1,024 k-points, 12 steps) on 4 vCPUs (Intel Xeon).", "r²SCAN relaxation (16 atoms, 512 k-points, spin-polarised, 6 steps): 46 s on 16 vCPUs (AMD EPYC).", "r²SCAN relaxation, with its SCF unconverged (16 atoms, 484 k-points, spin-polarised, 2 steps): 5.2 min on 16 vCPUs (Intel Xeon).", "r²SCAN single point with band energies (8 atoms, 1,024 k-points, bands at 207 k-points, spin-polarised): 9 s on 16 vCPUs (AMD EPYC 9R45).", "Together these used 58 vCPU-hours and 5.2 min of an H100."]}}